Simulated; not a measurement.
{"material": "amorphous In₄₄Ga₃₀Zr₂₆ oxide", "nominal_atomic_percent": {"Ga": 11.41, "In": 16.73, "O": 61.98, "Zr": 9.89}, "how_its_cells_were_made": "The learned potential PET-MAD-S 1.6 cooled 6 melts of about 100 atoms (starting temperature 3600 to 4000 K) at 79 to 250 K/ps, with its pressure corrected to DFT's, to 45% of their starting temperature, and then to 300 K in a few ps. VASP, in r²SCAN+rVV10 without spin, then relaxed each glass's atoms and volume at 0 K. Springs kept the hot anions from pairing. So fast a quench leaves more disorder than a real glass has, and the composition may really crystallise or unmix.", "cell": "Number 4 of 6. One cell's values scatter about the glass's.", "atoms_in_the_cell": {"Ga": 11, "In": 17, "O": 62, "Zr": 10}, "structure": {"method": "A learned potential's quench, last relaxed in r²SCAN+rVV10 by our DFT code.", "cubic_cell_side_angstrom": 10.909, "positions_angstrom": {"Ga": [[7.46, 5.79, 0.79], [2.09, 0.68, 6.62], [8.31, 8.66, 10.82], [3.35, 3.53, 7.86], [5.16, 7.0, 6.86], [5.52, 7.64, 9.7], [0.71, 1.84, 0.81], [4.01, 8.59, 1.14], [10.21, 10.19, 5.65], [9.08, 4.16, 5.2], [10.12, 8.12, 3.32]], "In": [[6.67, 8.75, 2.66], [0.85, 8.22, 0.73], [3.8, 1.99, 3.56], [10.88, 9.33, 8.71], [2.35, 6.44, 9.38], [8.51, 6.46, 7.79], [5.58, 4.21, 5.79], [7.33, 1.25, 5.08], [4.73, 5.3, 2.25], [9.24, 10.83, 2.35], [6.07, 0.54, 0.73], [6.4, 4.59, 9.2], [1.59, 10.48, 3.43], [8.07, 3.11, 2.11], [8.7, 1.49, 9.9], [0.38, 2.43, 4.12], [3.16, 10.52, 9.59]], "O": [[8.23, 5.54, 9.69], [4.71, 6.48, 5.14], [1.04, 4.99, 6.19], [0.6, 10.55, 6.94], [0.15, 6.8, 2.49], [4.28, 6.94, 8.5], [3.74, 4.89, 6.71], [4.76, 2.57, 6.91], [3.57, 10.87, 7.53], [10.19, 2.95, 9.31], [4.6, 3.47, 9.37], [7.39, 3.36, 5.32], [7.76, 1.23, 3.06], [6.35, 0.39, 6.86], [0.58, 3.69, 0.86], [2.93, 6.16, 3.1], [10.23, 2.89, 6.05], [4.57, 1.04, 10.11], [1.45, 9.67, 10.15], [9.28, 10.68, 8.85], [5.17, 10.0, 1.85], [2.78, 7.31, 0.38], [4.55, 2.06, 1.64], [10.4, 5.44, 8.26], [1.2, 7.63, 8.03], [7.83, 10.14, 0.9], [1.62, 1.45, 2.41], [2.02, 4.42, 8.93], [1.53, 4.1, 3.59], [2.04, 1.53, 10.49], [10.78, 8.51, 5.02], [7.26, 2.23, 0.36], [2.97, 9.75, 5.0], [6.85, 0.11, 9.32], [10.6, 0.38, 4.16], [5.24, 0.9, 4.59], [6.5, 5.67, 7.29], [9.35, 8.32, 7.39], [2.1, 7.13, 5.3], [1.93, 2.32, 7.49], [0.68, 6.08, 10.85], [9.91, 1.26, 0.84], [8.52, 10.67, 6.03], [3.24, 4.51, 1.03], [2.64, 8.98, 2.4], [4.61, 9.1, 10.33], [8.95, 4.67, 0.97], [7.78, 7.5, 1.27], [5.41, 8.95, 4.42], [4.34, 3.96, 4.06], [6.68, 4.75, 2.17], [9.58, 3.55, 3.53], [7.27, 2.8, 8.56], [10.03, 8.31, 10.41], [5.86, 8.74, 7.03], [0.01, 9.5, 2.22], [7.27, 8.21, 9.29], [2.21, 1.4, 4.9], [5.8, 6.02, 10.68], [5.0, 7.42, 2.29], [9.29, 5.89, 5.81], [8.55, 9.05, 3.49]], "Zr": [[7.64, 9.86, 7.81], [2.68, 5.2, 4.97], [3.62, 7.98, 4.02], [3.52, 2.75, 0.08], [5.7, 1.59, 8.43], [10.18, 4.77, 10.31], [4.83, 10.24, 5.82], [0.33, 6.92, 6.39], [0.33, 3.62, 7.64], [1.42, 5.29, 1.85]]}}, "density": {"method": "The volume that VASP's r²SCAN+rVV10 gave after the learned potential's quench.", "known_error": "It was 4% from the measured density (root mean square) in 45 oxide glasses and dense films.", "g_per_cm3": 5.91}, "thermal_conductivity": {"method": "Calculated by the harmonic theory of Allen and Feldman, in r²SCAN+rVV10 without spin, by our plane-wave PAW DFT code. That relaxed the cell's atoms again at its volume, to 0.003 eV/Å, and found its force constants by perturbation theory, at 500 eV and Γ. They were interpolated to 4×4×4 wavevectors, with the long-ranged forces of the Born charges. A mode's diffusivity sums its couplings to the others by the heat flux, and we gave that sum's delta function a Gaussian's standard deviation of 1.1 meV, which is four spacings of the lower half of the modes. The modes have Bose–Einstein statistics, and the structure is frozen at every temperature. Anharmonicity, the long free paths of sound waves, any electrons' heat and a film's interfaces are left out.", "known_error": "It usually reads low, and it failed its check on films. For about 55 bulk oxide glasses at room temperature, it gave a median 0.8 of the measured value, and 0.65 to 1.1 for eight in ten. About a quarter of those were measured as diffusivities, which we multiplied by our own heat capacities. For 19 oxide and nitride films the median was 0.8 too, but that range was 0.5 to 1.6, and it predicted the changes between one laboratory's films no better than assuming none. In–Zn and In–Ga–Zn oxides read 0.45 to 0.75, and no oxide of Hf or Zr could be checked. Other temperatures are nearly unchecked, and the cold values can be much lower still, as Si₃N₄'s was at 100 K.", "at_300_k_w_per_m_k": 0.842, "along_x_y_and_z_at_300_k_w_per_m_k": [0.886, 0.836, 0.804], "by_temperature_w_per_m_k": {"100 K": 0.456, "150 K": 0.608, "200 K": 0.715, "250 K": 0.789, "300 K": 0.842, "400 K": 0.906, "500 K": 0.941, "600 K": 0.962}}, "dielectric_response": {"method": "Perturbation theory in r²SCAN+rVV10 by our DFT code, on a shifted 2×2×2 mesh, with the ions' part from the harmonic modes at Γ. One soft mode can dominate that part in a cell.", "known_error": "These weren't themselves checked against measurements. In 356 oxide cells both constants were a median 2% above those of a method in VASP, whose static constant erred by about 25% against measured oxides. That one was 1.6 to 1.8 times too high for five of nine films with much La or Zr, and only 0.4 to 0.6 of the four highest measured constants, those of Nb₂O₅, SrTa₂O₆, LaLuO₃ and a bismuth borate.", "electronic_dielectric_constant": 4.16, "static_dielectric_constant": 15.1, "mean_born_charges_e": {"Ga": 2.93, "In": 3.34, "O": -2.21, "Zr": 4.83}}, "notes_on_the_results": {"remarks": ["1 of the 6 melts showed Bragg peaks at first, and ended amorphous only when cooled again, faster."]}, "run_times": ["r²SCAN+rVV10 relaxation, perturbation theory with a field and Allen–Feldman sums in our DFT code (100 atoms): 695 s on 16 vCPUs (AMD EPYC)."]}